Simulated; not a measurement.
{"formula": "Mg4CoSn", "space_group": "Immm", "property": "electric field gradients and quadrupole couplings", "method": {"name": "r²SCAN", "program": "dft", "known_error": "In our tests on 74 crystals, none a known magnet or with a U, 83 quadrupole couplings lay typically 10% from the measured ones, but small ones can be far off, and in four salts with nearly degenerate d orbitals Fe's Mössbauer splittings were mostly 1.6 to 3 times too large."}, "notes": ["The gradients are for atoms at rest. Vzz is the tensor's principal value of largest size. A coupling is the size of eQVzz/h, for the isotope's tabulated quadrupole moment Q (Stone, IAEA, INDC(NDS)-0833, 2021). A site's number counts its element's sites in the structure's order.", "Spin–orbit coupling is left out, which can move the gradients at and beside Sn. In our tests it moved some heavy elements' by next to nothing, and Bi's in Bi₂Se₃ by over half.", "The gradients are those of the magnetic state, whose order, uneven filling of the orbitals or slight distortion can give a site a gradient or an asymmetry that the structure's symmetry forbids. Where it makes a site's atoms differ, the largest is given. An NQR line leaves out the hyperfine field of that order, which would split it.", "The remaining notes are on the crystal's structure and ground state.", "r²SCAN puts the magnetic metals Cr, Fe and Co too low in energy beside many of their compounds, so one that has been made can seem unstable, most of all where that element is among its competing phases.", "r²SCAN can give a metal moments that are too large, or that the real one lacks, and can choose the wrong order."], "caution": "Some of these results are doubtful; see the notes after them.", "values": {"sites": {"Mg1": {"Vzz_1e21_V_per_m2": -1.7, "asymmetry": 0.63, "isotope": "25Mg", "quadrupole_coupling_size_MHz": 8.18, "highest_NQR_line_MHz": 2.3}, "Mg2": {"Vzz_1e21_V_per_m2": 1.64, "asymmetry": 0.98, "isotope": "25Mg", "quadrupole_coupling_size_MHz": 7.89, "highest_NQR_line_MHz": 2.09}, "Mg3": {"Vzz_1e21_V_per_m2": -1.3, "asymmetry": 0.51, "isotope": "25Mg", "quadrupole_coupling_size_MHz": 6.24, "highest_NQR_line_MHz": 1.79}, "Co": {"Vzz_1e21_V_per_m2": 2.96, "asymmetry": 0.71, "Vzz_axis": "along a (towards a neighbouring Co)", "isotope": "59Co", "quadrupole_coupling_size_MHz": 30.0, "highest_NQR_line_MHz": 6.09}, "Sn": {"Vzz_1e21_V_per_m2": -5.66, "asymmetry": 0.17}}}, "structure": {"cell": {"a": 4.887, "b": 7.438, "c": 13.58}, "sites": [["Mg", "4g", 0, 0.298, 0], ["Mg", "4i", 0, 0, 0.1744], ["Mg", "8l", 0, 0.2695, 0.3701], ["Co", "4e", 0.2558, 0, 0], ["Sn", "4j", 0.5, 0, 0.3159]], "relaxed_in": "r²SCAN", "starting_structure": "a calculated one from the Alexandria database"}, "ground_state": {"method": "r²SCAN", "program": "dft", "energy_above_hull_meV_per_atom": 84, "magnetic_order": "ferromagnetic"}, "notes_on_the_results": {"notes": ["By Löwdin's projections, Co's d orbitals hold 8.09 electrons, and dxy + dx²−y² − (dxz + dyz)/2 − dz² is +0.42, with z along the axis of Vzz. These counts move charge from anions to cations, so they compare only between sites with like neighbours, and to about 0.03 electron. A positive imbalance makes Vzz more positive, but uneven p orbitals, which aren't counted, often outweigh it.", "At Mg1, Mg2, Mg3 and Sn, a coarser mesh of k-points may change the gradient by up to a quarter, or by 0.04 × 10²¹ V/m² where it is small.", "Where the asymmetry is near 1, Vzz's sign and axis say little."]}, "run_times": {"this_property": ["r²SCAN single point with electric field gradients, 2 runs (12 atoms, spin-polarised): 31 s (432 k-points) and 57 s (784 k-points) on 16 vCPUs (AMD EPYC).", "r²SCAN single point (12 atoms, 432 k-points, spin-polarised): 45 s on 16 vCPUs (AMD EPYC).", "Together these used 35 vCPU-minutes."]}}